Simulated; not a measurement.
{"formula": "MgInMoF6", "space_group": "P-31c", "property": "electric field gradients and quadrupole couplings", "method": {"name": "r²SCAN+U (U = 2.7 eV on Mo)", "program": "dft", "known_error": "In our tests on 74 crystals, none a known magnet or with a U, 83 quadrupole couplings lay typically 10% from the measured ones, but small ones can be far off, and in four salts with nearly degenerate d orbitals Fe's Mössbauer splittings were mostly 1.6 to 3 times too large."}, "notes": ["The gradients are for atoms at rest. Vzz is the tensor's principal value of largest size. A coupling is the size of eQVzz/h, for the isotope's tabulated quadrupole moment Q (Stone, IAEA, INDC(NDS)-0833, 2021).", "Spin–orbit coupling is left out, which can move the gradients at and beside In. In our tests it moved some heavy elements' by next to nothing, and Bi's in Bi₂Se₃ by over half.", "The gradients are those of the magnetic state, whose order, uneven filling of the orbitals or slight distortion can give a site a gradient or an asymmetry that the structure's symmetry forbids. Where it makes a site's atoms differ, the largest is given. An NQR line leaves out the hyperfine field of that order, which would split it.", "The remaining notes are on the crystal's structure and ground state.", "The gap in r²SCAN+U may be too narrow, but a U on Mo or W can also open a gap in a crystal that is really a metal.", "r²SCAN+U can choose the wrong magnetic order, or give one to a crystal that really has none."], "caution": "The crystal's structure or ground state is in some doubt; see the notes after the results.", "structure": {"cell": {"a": 5.454, "c": 11.801}, "sites": [["Mg", "2c", "1/3", "2/3", 0.25], ["In", "2b", 0, 0, 0], ["Mo", "2d", "2/3", "1/3", 0.25], ["F", "12i", 0.0101, 0.3722, 0.1595]], "relaxed_in": "r²SCAN+U (U = 2.7 eV on Mo)", "starting_structure": "a calculated one from the Alexandria database"}, "values": {"sites": {"Mg": {"Vzz_1e21_V_per_m2": 0.53, "asymmetry": 0.0, "isotope": "25Mg", "quadrupole_coupling_size_MHz": 2.56, "highest_NQR_line_MHz": 0.767}, "In": {"Vzz_1e21_V_per_m2": -2.66, "asymmetry": 0.0, "Vzz_axis": "along c", "isotope": "115In", "quadrupole_coupling_size_MHz": 49.6, "highest_NQR_line_MHz": 8.26}, "Mo": {"Vzz_1e21_V_per_m2": 2.97, "asymmetry": 0.0, "isotope": "95Mo", "quadrupole_coupling_size_MHz": 1.58, "highest_NQR_line_MHz": 0.473}, "F": {"Vzz_1e21_V_per_m2": 6.55, "asymmetry": 0.71}}}, "ground_state": {"method": "r²SCAN+U", "program": "dft", "energy_above_hull_meV_per_atom": 72, "magnetic_order": "ferromagnetic", "kind_of_order_is_decided_in_this_method": false}, "notes_on_the_results": {"notes": ["By Löwdin's projections, In's p orbital along the axis of Vzz holds 0.19 electrons, and the two across it 0.14 each on average. These counts move charge from anions to cations, so they compare only between sites with like neighbours, and to about 0.03 electron. In our tests an imbalance of under 0.2 electron followed the gradient poorly.", "The remaining notes are on the crystal's structure and ground state.", "The lowest calculated mixture of competing phases rests on the fitted energy of Mo, with which that metal's compounds are usually off by 0.1 eV for each of its atoms, and seldom by over 0.3. Alloys and other metal-rich compounds of Mo are left out in r²SCAN+U, and one of them might lower the mixture.", "The magnetic order is undecided, since the lowest states are too close to rank with confidence.", "The gap depends on the order: in r²SCAN+U and on the same k-points, another state, with opposed spins and no net moment, has a gap that is 0.20 eV wider."]}, "run_times": {"this_property": ["r²SCAN+U single point with electric field gradients (18 atoms, 150 k-points, spin-polarised): 20 s on 16 vCPUs (AMD EPYC).", "r²SCAN+U single point (18 atoms, 150 k-points, spin-polarised): 28 s on 16 vCPUs (AMD EPYC).", "Together these used 13 vCPU-minutes."]}}